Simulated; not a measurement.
{"formula": "Zn3Sn2O7", "space_group": "Cmc2_1", "property": "electric field gradients and quadrupole couplings", "method": {"name": "r²SCAN", "program": "dft", "known_error": "In our tests on 74 crystals, 83 quadrupole couplings of various elements lay typically 10% from the measured ones, and within 25% four times in five, though small ones can be far off."}, "notes": ["The gradients are for atoms at rest. Vzz is the tensor's principal value of largest size. A coupling is the size of eQVzz/h, for the isotope's tabulated quadrupole moment Q (Stone, IAEA, INDC(NDS)-0833, 2021). A site's number counts its element's sites in the structure's order.", "Spin–orbit coupling is left out, which can move the gradients at and beside Sn. In our tests it moved some heavy elements' by next to nothing, and Bi's in Bi₂Se₃ by over half.", "The remaining notes are on the crystal's structure and ground state.", "The gap of an oxide of Zn, Cd, In or tetravalent Sn in r²SCAN is often half the real one."], "caution": "Some of these results are doubtful; see the notes after them.", "values": {"sites": {"Zn1": {"Vzz_1e21_V_per_m2": -5.01, "asymmetry": 0.92, "Vzz_axis": "at 45° to its shortest bond (to O)", "isotope": "67Zn", "quadrupole_coupling_size_MHz": 14.8, "highest_NQR_line_MHz": 3.97}, "Zn2": {"Vzz_1e21_V_per_m2": -3.31, "asymmetry": 0.9, "Vzz_axis": "at 61° to its shortest bond (to O)", "isotope": "67Zn", "quadrupole_coupling_size_MHz": 9.77, "highest_NQR_line_MHz": 2.63}, "Sn": {"Vzz_1e21_V_per_m2": 6.54, "asymmetry": 0.74}, "O1": {"Vzz_1e21_V_per_m2": 4.34, "asymmetry": 0.81, "isotope": "17O", "quadrupole_coupling_size_MHz": 2.69, "highest_NQR_line_MHz": 0.732}, "O2": {"Vzz_1e21_V_per_m2": -8.17, "asymmetry": 0.78, "isotope": "17O", "quadrupole_coupling_size_MHz": 5.06, "highest_NQR_line_MHz": 1.39}, "O3": {"Vzz_1e21_V_per_m2": -8.34, "asymmetry": 0.55, "isotope": "17O", "quadrupole_coupling_size_MHz": 5.16, "highest_NQR_line_MHz": 1.47}, "O4": {"Vzz_1e21_V_per_m2": -3.19, "asymmetry": 0.74, "isotope": "17O", "quadrupole_coupling_size_MHz": 1.98, "highest_NQR_line_MHz": 0.546}}}, "structure": {"cell": {"a": 18.785, "b": 5.327, "c": 5.312}, "sites": [["Zn", "4a", 0, 0.2465, 0], ["Zn", "8b", 0.2045, 0.2764, 0.0667], ["Sn", "8b", 0.1038, 0.2473, 0.5294], ["O", "4a", 0, 0.1204, 0.6242], ["O", "8b", 0.0745, 0.4185, 0.2014], ["O", "8b", 0.1358, 0.0826, 0.8558], ["O", "8b", 0.2056, 0.3692, 0.4386]], "relaxed_in": "r²SCAN", "starting_structure": "a calculated one from the Alexandria database"}, "ground_state": {"method": "r²SCAN", "program": "dft", "energy_above_hull_meV_per_atom": 55, "magnetic_order": "none"}, "notes_on_the_results": {"notes": ["Where the asymmetry is near 1, Vzz's sign and axis say little."]}, "run_times": {"this_property": ["r²SCAN single point with electric field gradients (24 atoms, 144 k-points): 41 s on 4 vCPUs (AMD EPYC)."]}}